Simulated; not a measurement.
{"step": "SiH3CH3* → CH3* + SiH3*", "covered_by": "iPr-dad*, 1 in the cell, or 0.6 a nm²", "abbreviations": {"iPr-dad": "1,4-diisopropyl-1,4-diazabutadiene, C8H16N2"}, "face": "NiSi(111)", "about": "Part of a network of reactions for the thermal atomic layer deposition of NiSi on itself. The slab was cut from the crystal at rev-vdW-DF2's lattice (a = 5.156, b = 3.364, c = 5.600 Å), and is 8.2 Å thick, with its lowest 57% of atoms held and Ni and Si outermost. In rev-vdW-DF2 it had the lowest surface energy, by only 1 to 3%, of 39 endings of 9 low-index faces that aren't polar, each in its smallest cell, at chemical potentials midway between those of the film's equilibria with its two neighbouring solids. In rev-vdW-DF2's tests of this slab with Cl, CO and an adatom, a finer k-mesh than the energies' moved an energy of adsorption by up to 0.01 eV (0.8%), a wider cell (where the site was the same) by 0.009 eV (0.7%), and more held layers by 0.03 eV (2.3%), where the percentages are of those energies' mean size.", "method": "Plane-wave PAW DFT in our DFT code. rev-vdW-DF2 made the structures and vibrations, from starts that learned potentials proposed, and r²SCAN+rVV10, optB88-vdW and RPBE are single points on those structures. optB88-vdW is close kin to rev-vdW-DF2, so their agreement shows little. RPBE has no dispersion, so it binds large fragments too weakly, to the slab and to each other. A star marks what is adsorbed. Energies are electronic, with no zero-point energy unless they say so. PET-MAD ran with D3 dispersion. The slab is Ni56Si64, with its lowest 68 atoms held, in a cell of 1.54 nm² by 25 Å, with a dipole correction. Its k-mesh is 2×2 shifted for structures and 3×3 shifted for energies, which are extrapolated from a Gaussian smearing of 0.2 eV. Each energy had a search for lower electronic states. rev-vdW-DF2's also tested for a magnet, and the other methods have spin only where it found one. In a bond or a structure the slab's atoms are marked (s) and the layer's (l), and z is from the slab's highest atom under the layer alone. Atoms count as bonded within 1.22 times the sum of their covalent radii plus 0.1 Å, and hollows of different stacking aren't told apart. Wavenumbers are with the slab held still, so by the reduced mass the stretch of a bond to one of its atoms is too low, by up to about half where that atom is much the lighter. The layer is held still too, so the stretch of a heavy atom's bond to one of its light atoms can be several times too low. The layer's copies are spectators, and whatever the equation names is added to them. Every structure has that same count, which stay whole on the slab but are arranged anew, and its energy is taken against the layer alone, as its own search arranged it, which needn't be the lowest way. What is added can squeeze the spectators into the rest of a small cell, which can cost more than on a wide face at this coverage. Only a metal atom that is added, bare or in a complex, may bond to spectators, and not if one of its ligands is their like. Any other bond to one counts as another species, and so as another step. Whether such a layer would form, or last at a process's temperature, isn't tested here. Each reactant and product is at its lowest found, in a cell of its own with the whole layer. But SiH3CH3* was sought by landing the free molecule, so a lower form may lie behind a barrier. A path may pass through such a form, and the values still count from the given one.", "the_layer_alone_in_rev-vdW-DF2": {"copies_by_their_bonds": {"C to 1 Si; N to 1 Si (×2)": 1}}, "search": "The learned potential PET-MAD began 18 scans and 40 guesses with the bonds half made, tried tops in 112 further arrangements of the spectators, and refined the lowest. DFT tried 3 of its lowest paths, and a lower one may exist. Moves between sites, of the spectators too, are taken to be faster than the step.", "known_errors": ["Against 15 barriers of small molecules on Ru, Rh, Ir and NiAl, derived from measurements (three are those of functionals that match molecular beams, one of them RPBE), the mean absolute error was 0.41 eV (46% of the mean size) in rev-vdW-DF2, 0.50 (55%) in r²SCAN+rVV10, 0.35 (39%) in optB88-vdW and 0.16 (18%) in RPBE. On average rev-vdW-DF2 put the 7 from the gas 0.56 eV (77%) too low, the 5 splittings on the surface 0.29 eV (31%) too low and the 3 recombinations 0.28 eV (22%) too high. In rev-vdW-DF2, 29 differences between them of over 0.2 eV (0.87 on average) were 58% off, and 86% had the right sign. So rev-vdW-DF2 missed our pass mark (0.2 eV and 25%, with differences under 50% off and 85% right in sign). RPBE met it. Trends between faces are barely tested. No measured case had a halogen, a precursor or a large ligand, or was on Mo or a silicide.", "That check is of clean faces. Among spectators only two values were checked, water's binding among O on Ru and CO's barrier to burning among O on Rh (with 0.44 of a layer, against the measured 0.5), and the mean absolute error was 0.18 eV (20% of the mean size) in rev-vdW-DF2, 0.33 (37%) in r²SCAN+rVV10, 0.18 (21%) in optB88-vdW and 0.27 (30%) in RPBE. These are too few for a pass.", "A lower arrangement may exist. A fragment that is no step's reactant has seldom had such a start.", "Of 161 random states and tops on covered faces, a search twice as long from another seed found one lower by over 0.1 eV for 29 (18%), by 1.12 eV at most, and only a higher one for 25. It found one for 1 of the 2 that had none.", "In 14 random cases with no spin in the narrower cells, VASP's r²SCAN+rVV10 gave the saddles' heights over their two ends within 0.008 eV of this program's on average (1.0% of their mean size), and 0.04 eV at worst."], "outcome": "The top is a saddle that was converged on DFT's forces, with a negative curvature along its mode. DFT relaxations from its two sides gave the structures before and after it. Those could stop at 0.05 eV/Å, so either may be a shelf and no true minimum.", "top_above_the_reactants_eV": {"covered": {"r²SCAN+rVV10": 1.73, "optB88-vdW": 1.77, "RPBE": 1.94}, "clean": {"r²SCAN+rVV10": 1.28, "optB88-vdW": 1.41, "RPBE": 1.51}}, "top_above_the_free_molecule_eV": {"covered": {"r²SCAN+rVV10": 1.34, "optB88-vdW": 1.31, "RPBE": 2.11, "signs": "agree"}, "clean": {"r²SCAN+rVV10": 0.86, "optB88-vdW": 0.99, "RPBE": 1.66}}, "top_above_the_products_eV": {"covered": {"r²SCAN+rVV10": 3.14, "optB88-vdW": 2.96, "RPBE": 3.04}, "clean": {"r²SCAN+rVV10": 2.67, "optB88-vdW": 2.61, "RPBE": 2.65}}, "reaction_energy_eV": {"covered": {"rev-vdW-DF2": -1.21, "r²SCAN+rVV10": -1.41, "optB88-vdW": -1.19, "RPBE": -1.1, "range": "0.31 eV, 25% of their mean size (0.22 eV without RPBE)", "signs": "agree"}, "clean": {"rev-vdW-DF2": -1.2, "r²SCAN+rVV10": -1.39, "optB88-vdW": -1.2, "RPBE": -1.14}}, "rise_of_the_top_from_the_clean_face_eV": {"r²SCAN+rVV10": 0.47, "optB88-vdW": 0.32, "RPBE": 0.44, "signs": "agree"}, "rates": {"about": "By transition-state theory, at kT/h over the highest in free energy of the top and the two sides, with no tunnelling, diffusion or count of equivalent paths. Where two fragments meet, a constant is per site, and is to be multiplied by both coverages. The adsorbate's atoms vibrate harmonically on a rigid slab, with imaginary modes and those under 50 cm⁻¹ raised to that, which understates the entropy of what is loosely bound. They leave out the layer's own vibrations and the entropy of its arrangements.", "°C": [200, 300, 400], "forward": {"rev-vdW-DF2_zero_point_change_to_the_top_eV": -0.06, "rev-vdW-DF2_prefactor_over_the_top_at_300_°C_per_s": "1.7e+11", "log10_rate_constant_per_s": {"rev-vdW-DF2": [-6.4, -3.3, -1.1], "r²SCAN+rVV10": [-6.5, -3.4, -1.2], "optB88-vdW": [-7.0, -3.8, -1.5], "RPBE": [-8.8, -5.2, -2.8], "range": [2.4, 1.9, 1.7], "range_without_RPBE": [0.6, 0.5, 0.4]}}, "backward": {"rev-vdW-DF2_zero_point_change_to_the_top_eV": -0.05, "rev-vdW-DF2_prefactor_over_the_top_at_300_°C_per_s": "1.4e+12", "log10_rate_constant_per_s": {"rev-vdW-DF2": [-18.5, -13.1, -9.4], "r²SCAN+rVV10": [-20.8, -15.1, -11.0], "optB88-vdW": [-18.9, -13.5, -9.6], "RPBE": [-19.7, -14.2, -10.2], "range": [2.3, 2.0, 1.6], "range_without_RPBE": [2.3, 2.0, 1.6]}}, "from_the_gas": {"about": "Of an ideal gas that is trapped at every collision, and then either leaves or takes this step, on 15 sites a nm². It assumes a free way to where the path begins, which may be a ready hole in the layer, so the real chance may be orders of magnitude lower.", "collisions_per_site_and_s_at_10_Pa": [12000.0, 11000.0, 10000.0], "log10_chance_per_collision_if_the_way_in_is_free": {"rev-vdW-DF2": [-17.4, -14.9, -13.0], "r²SCAN+rVV10": [-17.5, -14.9, -13.1], "optB88-vdW": [-17.2, -14.7, -12.9], "RPBE": [-25.7, -21.7, -18.9], "range": [8.5, 7.0, 6.0], "range_without_RPBE": [0.3, 0.2, 0.2]}}}, "in_rev-vdW-DF2": {"apart": {"SiH3CH3*": "no bond to the slab", "CH3*": "C to 1 Si", "SiH3*": "Si to 1 Si"}, "along_the_path": {"before": {"eV_against_the_top_on_the_structures_mesh": -1.68, "parting_C1–Si5_Å": 1.88, "bonded": "it lies clear of the slab"}, "top": {"eV_against_the_top_on_the_structures_mesh": 0.0, "parting_C1–Si5_Å": 2.21, "bonded": "Si to 1 Si"}, "after": {"eV_against_the_top_on_the_structures_mesh": -2.01, "parting_C1–Si5_Å": 3.36, "bonded": "C to 1 Si; Si to 1 Si"}}, "at_the_top": {"bonds_to_the_slab_Å": {"Si5–Si(s)": [2.49]}, "own_bonds_Å": {"C1–H2": 1.1, "C1–H3": 1.09, "C1–H4": 1.09, "C1–Si5": 2.21, "Si5–H6": 1.54, "Si5–H7": 1.51, "Si5–H8": 1.51}, "bader_charge_e": -0.2, "bader_charges_e": {"C1": -0.5, "H2": 0.03, "H3": 0.03, "H4": 0.04, "Si5": 2.13, "H6": -0.63, "H7": -0.65, "H8": -0.65}, "work_function_eV": {"the_layer_alone": 3.88, "with_it": 4.1}, "wavenumbers_cm-1": "502i 69 100 136 196 205 242 285 512 547 674 708 792 834 933 1004 1289 1373 1838 2040 2067 2932 3076 3121", "to_the_nearest_spectators_Å": ["H6–H(l) 2.33"]}}, "notes": ["Some of the clean face's values are from a cell of another width.", "The two faces' tops are bound in unlike ways, so their difference includes a change of path.", "In RPBE the reactant lies above the free molecule at this structure, so barriers and rates from that state mean little there."], "doubts": ["Some of these results are doubtful; see the notes after them."], "notes_on_the_results": {"doubts": ["In rev-vdW-DF2 1 of 5 starts of SiH3CH3* didn't stay as they were. The lowest of those became SiH2CH3* + H*, 0.11 eV below the given state, which may be short-lived."]}, "run_times": ["a search for a fragment's layers with the learned potential PET-MAD (276 atoms): 7,691 s on 16 vCPUs (AMD EPYC).", "anneals by molecular dynamics, and relaxations with a learned potential, and not DFT (146 atoms): 81 s on one shared H100.", "relaxations with a learned potential, and not DFT (146 atoms): 2 s on one shared H100.", "rev-vdW-DF2 relaxation of a slab in our DFT code, 4 runs (146 atoms): 213 to 655 s each on 16 vCPUs (AMD EPYC).", "rev-vdW-DF2 single point on a slab in our DFT code, with a search for lower electronic states, 4 runs (146 to 154 atoms): 151 to 984 s each on 16 vCPUs (AMD EPYC, Intel Xeon).", "a search for a fragment's poses with the learned potential PET-MAD (128 atoms): 429 s on 16 vCPUs (Intel Xeon).", "a search for a step's saddles with the learned potential PET-MAD, 2 runs (128 to 154 atoms): 3,403 to 4,521 s each on 16 vCPUs (Intel Xeon).", "a search for a fragment's poses among spectators with the learned potential PET-MAD (154 atoms): 498 s on 16 vCPUs (AMD EPYC).", "rev-vdW-DF2 search for a saddle and its ends in our DFT code, with the learned potential PET-MAD choosing the steps (154 atoms): 6,922 s on 16 vCPUs (AMD EPYC).", "r²SCAN+rVV10 single point on a slab in our DFT code, with a search for lower electronic states, 2 runs (146 to 154 atoms): 278 to 288 s each on 16 vCPUs (AMD EPYC).", "optB88-vdW single point on a slab in our DFT code, with a search for lower electronic states, 2 runs (146 to 154 atoms): 107 to 265 s each on 16 vCPUs (Intel Xeon).", "RPBE single point on a slab in our DFT code, with a search for lower electronic states, 2 runs (146 to 154 atoms): 93 to 237 s each on 16 vCPUs (AMD EPYC, Intel Xeon).", "rev-vdW-DF2 force constants of an adsorbate by finite differences in our DFT code, 2 runs (154 atoms): 663 to 731 s each on 16 vCPUs (AMD EPYC)."]}